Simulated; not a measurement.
{"formula": "Sr3Ca5Mn5Ti3O24", "space_group": "P1", "property": "relaxed structure and formation energy", "method": {"name": "r²SCAN+U (U = 1.7 eV on Mn and 1.4 eV on Ti)", "program": "dft", "known_error": "On oxides and halides with a U in our tests, it missed measured formation enthalpies by 0.03 eV per atom and volumes by 1% on average. Its competing phases and elements may have used any of our builds. Put on one zero, their energies agreed within 0.13 meV per atom in nine of ten, but about one magnetic run in fifty ended in another state."}, "notes": ["DFT took every step of the relaxation. No distortion of lower symmetry was looked for, except any that an order of spins or orbitals brings, so the crystal may be unstable against one.", "The hull is built from a list of measured and predicted phases of these elements, in the same method. Most of those were relaxed by a learned potential and then loosely by DFT, which in a few left the potential's cell as it was.", "The energies of the metals with a U, and of O₂, F₂ and Cl₂, each have a shift that is fitted to measured formation enthalpies.", "A label such as Sr1 counts that element's sites, in the structure's order.", "The formation energy is relative to fcc Sr (ferromagnetic in r²SCAN, unlike the real metal; the moments lower that metal by about 8 meV per Sr atom), fcc Ca, Mn's fitted energy, Ti's fitted energy and O₂'s fitted energy.", "In our tests on oxides, the gap in r²SCAN with a U missed measured ones by 0.5 eV on average, and was about as often too wide as too narrow.", "r²SCAN+U can choose the wrong magnetic order, or give one to a crystal that really has none."], "caution": "Some of these results are doubtful; see the notes after them.", "structure": {"cell": {"a": 7.589, "b": 7.586, "c": 7.584, "alpha": 90.02, "beta": 90, "gamma": 89.99}, "sites": [["Sr", "1a", 0, 0, 0], ["Sr", "1a", -0.0014, 1.0008, 0.5011], ["Sr", "1a", 0.4885, -0.0015, 0.9969], ["Ca", "1a", 0.0249, 0.4976, 0.4851], ["Ca", "1a", 0.0191, 0.4966, 0.9766], ["Ca", "1a", 0.5117, 0.4951, 0.9772], ["Ca", "1a", 0.4895, -0.0004, 0.5092], ["Ca", "1a", 0.5103, 0.4964, 0.4805], ["Mn", "1a", 0.2545, 0.2524, 0.2428], ["Mn", "1a", 0.2548, 0.2518, 0.742], ["Mn", "1a", 0.2547, 0.7437, 0.2428], ["Mn", "1a", 0.2547, 0.7442, 0.7423], ["Mn", "1a", 0.751, 0.2506, 0.7404], ["Ti", "1a", 0.7529, 0.2519, 0.2439], ["Ti", "1a", 0.7513, 0.7444, 0.7398], ["Ti", "1a", 0.7533, 0.7443, 0.2437], ["O", "1a", 0.2273, 0.2323, -0.0074], ["O", "1a", 0.2119, 0.498, 0.2239], ["O", "1a", 0.2726, 0.4978, 0.7731], ["O", "1a", 0.2223, 0.7642, -0.0072], ["O", "1a", 0.2835, 0.2778, 0.4938], ["O", "1a", 0.2431, 0.9987, 0.7202], ["O", "1a", 0.2883, 0.7189, 0.4935], ["O", "1a", 0.2867, 0.9986, 0.2687], ["O", "1a", 0.498, 0.2863, 0.2169], ["O", "1a", 0.4977, 0.7095, 0.2121], ["O", "1a", 0.4981, 0.7593, 0.7716], ["O", "1a", 0.502, 0.2343, 0.7697], ["O", "1a", 0.7686, 0.0022, 0.7733], ["O", "1a", 0.7209, 0.2106, 0.4973], ["O", "1a", 0.7172, 0.7846, 0.4933], ["O", "1a", 0.7337, 0.999, 0.2118], ["O", "1a", 0.776, 0.291, 0.9887], ["O", "1a", 0.7282, 0.4938, 0.7039], ["O", "1a", 0.7768, 0.4977, 0.2941], ["O", "1a", 0.7795, 0.7064, -0.0074], ["O", "1a", 1.0043, 0.276, 0.714], ["O", "1a", 1.0082, 0.2278, 0.2662], ["O", "1a", 1.0082, 0.7692, 0.2709], ["O", "1a", 1.008, 0.7236, 0.7124]], "relaxed_in": "r²SCAN+U (U = 1.7 eV on Mn and 1.4 eV on Ti)", "before_relaxation": {"source": "a calculated one from the Materials Project", "space_group": "P1", "cell": {"a": 7.699, "b": 7.732, "c": 7.734, "alpha": 90, "beta": 89.99, "gamma": 89.99}, "sites": [["Sr", "1a", 0, 0, 0], ["Sr", "1a", 0.0005, 0.9999, 0.5029], ["Sr", "1a", 0.4911, 0, 0.9999], ["Ca", "1a", 0.0033, 0.4961, 0.5039], ["Ca", "1a", 0.0035, 0.4961, 0.9992], ["Ca", "1a", 0.4874, 0.4961, 0.9992], ["Ca", "1a", 0.4882, 0.0008, 0.5037], ["Ca", "1a", 0.4876, 0.4959, 0.5039], ["Mn", "1a", 0.2458, 0.2505, 0.2523], ["Mn", "1a", 0.246, 0.25, 0.7509], ["Mn", "1a", 0.2458, 0.7463, 0.2522], ["Mn", "1a", 0.2458, 0.7462, 0.7508], ["Mn", "1a", 0.7446, 0.2496, 0.7511], ["Ti", "1a", 0.7441, 0.251, 0.253], ["Ti", "1a", 0.7441, 0.744, 0.7506], ["Ti", "1a", 0.744, 0.7458, 0.2524], ["O", "1a", 0.246, 0.2562, 0.0014], ["O", "1a", 0.2458, 0.4981, 0.252], ["O", "1a", 0.2461, 0.4984, 0.7509], ["O", "1a", 0.2457, 0.7406, 0.0012], ["O", "1a", 0.2492, 0.2532, 0.5015], ["O", "1a", 0.2493, 0.9986, 0.7478], ["O", "1a", 0.2496, 0.7437, 0.5018], ["O", "1a", 0.2496, 0.9987, 0.2552], ["O", "1a", 0.4922, 0.2522, 0.2536], ["O", "1a", 0.4922, 0.7447, 0.2536], ["O", "1a", 0.4922, 0.7447, 0.7493], ["O", "1a", 0.4956, 0.253, 0.7478], ["O", "1a", 0.7432, 0.0018, 0.7491], ["O", "1a", 0.7434, 0.2523, 0.5047], ["O", "1a", 0.7439, 0.7449, 0.5017], ["O", "1a", 0.7437, 0.9988, 0.2534], ["O", "1a", 0.7447, 0.2538, 0.9982], ["O", "1a", 0.7447, 0.4951, 0.7506], ["O", "1a", 0.7447, 0.4982, 0.2524], ["O", "1a", 0.7448, 0.744, 0.0012], ["O", "1a", 0.9956, 0.2563, 0.751], ["O", "1a", 0.9989, 0.2537, 0.2522], ["O", "1a", 0.999, 0.7433, 0.2523], ["O", "1a", 0.9989, 0.7432, 0.7507]]}}, "values": {"formation_energy_eV_per_atom": -2.869, "energy_above_hull_meV_per_atom": 25, "band_gap_eV": 1.22, "gap_is_direct": true, "least_direct_gap_eV": 1.22, "density_g_per_cm3": 4.81, "volume_Å3_per_atom": 10.92, "magnetic_order": "ferrimagnetic", "kind_of_order_is_decided_in_this_method": true, "net_moment_μB_per_formula_unit": 3.0, "dimensions_of_bonding": 3, "is_polar": true, "nearest_neighbours_Å": {"Mn–O": 1.86, "Ti–O": 1.91, "Ca–O": 2.37, "Sr–O": 2.46}, "neighbours": {"Sr1 and Sr2": "12 O at 2.46 to 3.07 Å [distorted SrO₁₂ cuboctahedron]", "Sr3": "10 O at 2.47 to 2.81 Å [2 more O at 3.11 to 3.13 Å]", "Ca1": "10 O at 2.38 to 2.88 Å [2 more O at 3.17 to 3.19 Å]", "Ca2": "12 O (8 at 2.38 to 2.64 and 4 at 3.00 to 3.04 Å) [distorted CaO₁₂ cuboctahedron]", "Ca3": "11 O at 2.39 to 3.00 Å [1 more O at 3.13 Å]", "Ca4": "10 O at 2.38 to 2.92 Å [2 more O at 3.11 to 3.15 Å]", "Ca5": "12 O at 2.37 to 2.99 Å [distorted CaO₁₂ cuboctahedron]", "Mn1, Mn2, Mn3, Mn4 and Mn5": "6 O at 1.86 to 1.96 Å [MnO₆ octahedron, angles 86 to 92°]", "Ti1, Ti2 and Ti3": "6 O at 1.91 to 1.98 Å [TiO₆ octahedron]", "O1 and O4": "2 Mn at 1.91 to 1.92 Å (163 to 165° apart), 2 Sr at 2.46 to 2.69 Å and 2 Ca (1 at 2.55 to 2.56 and 1 at 2.94 to 3.00 Å)", "O2 and O3": "2 Mn at 1.89 to 1.90 Å (158 to 163° apart) and 4 Ca (2 at 2.38 to 2.47 and 2 at 2.86 to 2.99 Å)", "O5 and O7": "2 Mn at 1.90 to 1.93 Å (161 to 162° apart), 3 Ca at 2.39 to 2.63 Å and 1 Sr at 3.02 to 3.07 Å", "O6": "2 Mn at 1.93 and 1.94 Å (169° apart), 1 Ca at 2.46 Å and 3 Sr (1 at 2.49 and 2 at 2.81 Å)", "O8": "2 Mn at 1.95 and 1.96 Å (162° apart), 1 Ca at 2.39 Å and 3 Sr (1 at 2.57, 1 at 2.81 and 1 at 2.98 Å)", "O9, O10 and O17": "1 Mn at 1.88 to 1.92 Å, 1 Ti at 1.96 to 1.97 Å (Mn–O–Ti 159 to 160°), 2 Ca at 2.41 to 2.60 Å and 1 Sr at 2.73 to 2.79 Å", "O11": "1 Mn at 1.86 Å, 1 Ti at 1.94 Å (Mn–O–Ti 164°), 1 Sr at 2.49 Å and 3 Ca (1 at 2.54, 1 at 2.70 and 1 at 2.98 Å)", "O12": "2 Mn at 1.89 and 1.91 Å (165° apart), 1 Sr at 2.49 Å and 3 Ca (1 at 2.53, 1 at 2.66 and 1 at 2.96 Å)", "O13": "1 Mn at 1.91 Å, 1 Ti at 1.98 Å (Mn–O–Ti 163°), 3 Sr (1 at 2.46, 1 at 2.70 and 1 at 2.72 Å) and 1 Ca at 2.92 Å", "O14": "1 Mn at 1.88 Å, 1 Ti at 1.96 Å (Mn–O–Ti 157°), 2 Ca at 2.38 and 2.70 Å and 1 Sr at 2.64 Å", "O15": "2 Ti at 1.91 and 1.94 Å (156° apart), 2 Ca at 2.38 and 2.69 Å and 1 Sr at 2.69 Å", "O16": "2 Ti at 1.94 and 1.95 Å (163° apart), 3 Sr (1 at 2.47, 1 at 2.58 and 1 at 2.98 Å) and 1 Ca at 2.92 Å", "O18": "1 Mn at 1.87 Å, 1 Ti at 1.93 Å (Mn–O–Ti 160°) and 3 Ca (1 at 2.37, 1 at 2.64 and 1 at 2.80 Å)", "O19": "2 Ti at 1.91 and 1.92 Å (155° apart) and 3 Ca (1 at 2.38, 1 at 2.47 and 1 at 3.03 Å)", "O20": "2 Ti at 1.94 and 1.95 Å (159° apart), 2 Ca at 2.42 and 2.59 Å and 1 Sr at 2.79 Å", "O21": "2 Mn at 1.92 and 1.94 Å (163° apart), 2 Ca at 2.42 and 2.60 Å and 2 Sr at 2.64 and 3.02 Å", "O22": "1 Mn at 1.89 Å, 1 Ti at 1.95 Å (Mn–O–Ti 165°), 2 Sr at 2.48 and 2.66 Å and 2 Ca at 2.64 and 3.00 Å", "O23": "1 Mn at 1.89 Å, 1 Ti at 1.95 Å (Mn–O–Ti 163°), 2 Sr at 2.48 and 2.70 Å and 1 Ca at 2.63 Å", "O24": "1 Mn at 1.89 Å, 1 Ti at 1.97 Å (Mn–O–Ti 164°), 2 Ca at 2.43 and 2.64 Å and 2 Sr at 2.65 and 3.03 Å"}, "shortest_distances_of_other_pairs_Å": {"Ca–Mn": 3.13, "Ca–Ti": 3.17, "Sr–Mn": 3.21, "Sr–Ti": 3.25, "Ca–Ca": 3.68, "Sr–Ca": 3.7, "Sr–Sr": 3.71, "Mn–Mn": 3.73, "Ti–Ti": 3.74, "Mn–Ti": 3.75}, "lowest_mixture_of_other_formulas": [{"formula": "Sr3MnTi2O9", "space_group": "P-3m1", "share_of_atoms": 0.375, "formation_energy_eV_per_atom": -3.16, "structure_is_from": "Alexandria"}, {"formula": "Ca2Mn3O8", "space_group": "C2/m", "share_of_atoms": 0.325, "formation_energy_eV_per_atom": -2.432, "structure_is_from": "the Materials Project"}, {"formula": "Ca2MnO4", "space_group": "I4_1/acd", "share_of_atoms": 0.175, "formation_energy_eV_per_atom": -2.784, "structure_is_from": "the Materials Project"}, {"formula": "CaTiO3", "space_group": "Pnma", "share_of_atoms": 0.125, "formation_energy_eV_per_atom": -3.455, "structure_is_from": "the Materials Project"}], "energy_above_that_mixture_meV_per_atom": 25}, "notes_on_the_results": {"notes": ["The crystal's relaxation moved far from the starting structure.", "Through its 12 O, Sr1 shares faces with 3 Sr, 2 Ca, 5 Mn and 3 Ti, an edge with 1 Sr, and corners with 12 Ca. Through its 12 O, Sr2 shares faces with 2 Sr, 4 Ca, 5 Mn and 3 Ti, and corners with 4 Sr and 8 Ca. Through its 10 O, Sr3 shares faces with 1 Sr, 3 Ca and 4 Mn, edges with 1 Sr, 1 Ca, 1 Mn and 3 Ti, and corners with 4 Sr and 6 Ca. Through its 10 to 12 O, each Ca shares faces with 0 to 3 Sr, 2 to 5 Ca, 3 to 5 Mn and 0 to 3 Ti, edges with 0 to 1 Sr, 0 to 1 Ca, 0 to 2 Mn and 0 to 3 Ti, and corners with 4 to 8 Sr and 4 to 5 Ca. Through its 6 O, each Mn shares faces with 2 to 3 Sr and 4 to 5 Ca, edges with 0 to 1 Sr and 0 to 1 Ca, and corners with 2 to 6 Mn (Mn–O–Mn 158 to 169°) and 0 to 4 Ti. Through its 6 O, Ti1 shares faces with 2 Sr and 2 Ca, edges with 1 Sr and 3 Ca, and corners with 4 Mn and 2 Ti (Ti–O–Ti 155 to 163°). Through its 6 O, Ti2 shares faces with 2 Sr and 4 Ca, edges with 1 Sr and 1 Ca, and corners with 4 Mn and 2 Ti (Ti–O–Ti 156 to 159°). Through its 6 O, Ti3 shares faces with 2 Sr and 2 Ca, edges with 1 Sr and 3 Ca, and corners with 2 Mn and 4 Ti (Ti–O–Ti 155 to 163°).", "Started from a learned potential's guess instead, DFT ends with 18 of the 40 atoms over 0.15 Å from the places that are given, by up to 0.56 Å for O. That is 24 meV higher for all 40 atoms together, though on another k-mesh.", "No other structure of this formula was found to lie lower.", "In rougher runs, whose k-points may differ, another magnetic order lies only 2.6 meV per Mn above the one that is given, and has a gap in r²SCAN+U that is about 0.3 eV narrower.", "Occupations of the d shells' natural orbitals, out of 1 for each spin, with U = 1.7 eV on Mn and 1.4 eV on Ti: Mn1, majority 0.99 × 3, 0.47, 0.46 and minority 0.32, 0.31, 0.16, 0.15 × 2; Mn2, majority 0.99 × 3, 0.46 × 2 and minority 0.31 × 2, 0.16 × 2, 0.15; Mn3, majority 0.99 × 3, 0.47, 0.46 and minority 0.32, 0.31, 0.15 × 2, 0.14; Mn4, majority 0.99 × 3, 0.47, 0.46 and minority 0.32, 0.31, 0.16, 0.15 × 2. Other sites are left out.", "The band gap is direct, at Γ. Both edges of the gap belong to the minority spin."]}, "run_times": {"relaxation_and_ground_state": ["The learned potential PET-OMat, first guess at the structure, which DFT may not use (40 atoms): 20 s on 4 vCPUs (AMD EPYC).", "r²SCAN+U single point, 113 runs: from 21 s (40 atoms, 3×3×3 k-mesh, spin-polarised) to 4.0 min (80 atoms, 60 k-points, spin-polarised) on 16 vCPUs, summing to 2.7 h.", "r²SCAN+U relaxation, 9 runs (spin-polarised): from 41 s to 3.6 min (both of those: 80 atoms, 12 k-points, 6 steps) on 16 vCPUs, summing to 15 min.", "r²SCAN+U search for the lowest filling of the orbitals (40 atoms, 8 k-points, spin-polarised, light settings): 42 s on 16 vCPUs (AMD EPYC).", "r²SCAN+U single point with band energies, 2 runs (40 atoms, 96 k-points, spin-polarised): 2.8 min (bands at 15 k-points) and 3.3 min (bands at 68 k-points) on 16 vCPUs (Intel Xeon).", "Together these used 50 vCPU-hours."]}}